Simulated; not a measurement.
{"material": "amorphous ZrSiO₄", "defect": "N in place of O", "method": "These results are calculated by density functional theory, in the hybrid HSE06 unless a key names another functional. The film is modelled by 6 periodic cells, with no surface, which were chosen from 8 for a low energy, a wide gap and few dangling bonds. First the learned potential PET-MAD-S 1.6 quenched them from the melt at about 70 K/ps, with springs to keep hot anions from pairing. r²SCAN then aged each by keeping whichever of over 100 local disturbances lowered it, and r²SCAN+rVV10 relaxed it to zero stress. Plain r²SCAN then relaxed its atoms once more. Each site is a random O atom of a cell. The film only relaxes about the defect, and isn't melted or annealed with it, so an impurity that was there during growth may be bonded otherwise. Our plane-wave PAW DFT code relaxed each charge at fixed volume and spin, first in r²SCAN (500 eV) from distorted starts and from the neighbouring charges' structures, and then in HSE06 (450 eV) from the best of those, at Γ. Spin–orbit coupling and zero-point motion are left out. Charged cells have Kumagai and Oba's correction, and vertical levels that of Gake et al., both in our own code, with the film's dielectric constants from perturbation theory in r²SCAN, at Γ in one to three of its cells.", "known_error": "In our tests, mostly on vacancies, H and main-group guests in oxides and nitrides, a site's thermodynamic level in HSE06 moved by 0.05 eV in VASP at the same structures (root mean square), by 0.2 in a cell four times as large, and by 0.2 with 60% more starts, which moved a mean of six sites by 0.1. Most hardly moved, and a few by 1 eV or more. Those starts moved HSE06's vertical levels by 0.4 eV, and formation energies in both HSE06 and r²SCAN by 0.2, apart from two sites in Si₃N₄. Where we compared them, HSE06's gaps of such cells lay from about 1.5 eV under measured ones (SiO₂ and AlN) to about 1 over (Nb₂O₅), so whether a level near an edge is in a real film's gap isn't settled.", "check_against_measurements": "In HSE06, eleven vertical levels in amorphous oxides were 0.9 eV from measured absorption, photoemission and detrapping energies (root mean square), which misses our bar of 0.6, though an absorption also has the attraction that these leave out. The error in a change was 1.2 eV, against 2.1 for predicting none. HSE06's thermodynamic levels in two silicate glasses failed against redox potentials in melts: under 80% of pairs were in order, and changes were worse than predicting none. A melt compensates each charge and these cells don't, and the errors follow the defect's charge, by about 1 eV for each unit.", "definitions": "A level is the Fermi level at which two relaxed charges are equal in energy, whatever barrier lies between them. A vertical level keeps the atoms of its first charge, and has no attraction between electron and hole. Each method's edges are its own highest filled and lowest empty levels of the same cell with nothing added. They can be tail states, and they and the film's own traps can lie on the miscoordinated atoms that a fast quench leaves. U is the level at which a charge gains an electron less that at which it loses one. It is given only at sites where every carrier is on or beside the defect, so its mean needn't be the difference of the mean levels. A carrier counts as spread if under about half of it lies in a sphere of 15 atoms' volume. So small a cell can't hold a shallow, hydrogen-like state. A state with no unpaired electron is spin-restricted. Each method has its own state of each charge, which is the lowest that it found, except that one with a spread carrier has to be 0.7 eV lower to count, and one with a carrier trapped elsewhere 0.5 eV. Charges that weren't tried can be lower, as the film itself can trap further carriers. A bond is any contact within 0.45 Å of the covalent radii's sum that no third atom bridges at over 80°. Formation energies have the Fermi level at the method's own valence edge, and exchange atoms with N₂ molecules and O₂ molecules. They leave out what the glass itself gained, where undoing the defect shows a gain. An atom's spin or share is that in its Voronoi cell.", "charges_tried": ["+1", "0", "−1"], "site": "4 of 6", "place_angstrom": [10.67, 8.79, 9.89], "bonds_of_the_O_that_was_there_in_r2scan": "Si at 1.61, Zr at 1.97 Å", "the_host_cells_atoms_by_number_of_bonds_in_r2scan": {"O": {"2": 33, "3": 35, "4": 4}, "Si": {"4": 17, "5": 1}, "Zr": {"6": 12, "7": 6}}, "structure_before_relaxing_made_from_the_r2scan_host": {"lattice_angstrom": [[10.846, 0.21, 0.172], [0.213, 11.21, -0.001], [0.174, 0.002, 11.579]], "positions_angstrom": {"O1": [8.57, 2.97, 5.72], "O2": [5.64, 5.41, 5.76], "O3": [2.3, 5.78, 4.35], "O4": [2.47, 7.05, 11.01], "O5": [10.62, 5.9, 10.34], "O6": [0.46, 8.0, 5.78], "O7": [3.17, 10.49, 6.96], "O8": [7.76, 0.84, 7.7], "O9": [6.37, 3.26, 7.26], "O10": [8.54, 9.72, 11.1], "O11": [6.51, 10.5, 3.13], "O12": [4.88, 1.15, 6.89], "O13": [5.99, 8.44, 1.15], "O14": [8.59, 6.03, 6.88], "O15": [7.96, 0.76, 4.34], "O16": [9.35, 3.87, 8.25], "O17": [7.89, 5.31, 4.38], "O18": [8.63, 9.18, 2.43], "O19": [5.11, 4.96, 3.17], "O20": [10.16, 7.31, 1.25], "O21": [7.58, 3.14, 3.2], "O22": [6.12, 10.3, 8.49], "O23": [3.49, 7.21, 6.15], "O24": [8.72, 9.7, 8.37], "O25": [3.63, 1.15, 0.22], "O26": [5.93, 10.76, 11.04], "O27": [5.2, 2.65, 4.39], "O28": [7.35, 4.81, 9.73], "O29": [5.32, 3.8, 11.09], "O30": [1.43, 4.14, 6.66], "O31": [4.11, 11.25, 4.72], "O32": [5.93, 7.72, 7.25], "O33": [2.47, 8.64, 8.59], "O34": [10.5, 1.64, 6.96], "O35": [5.76, 6.27, 11.53], "O36": [3.07, 11.15, 2.49], "O37": [9.95, 3.52, 11.6], "O38": [9.89, 1.64, 9.59], "O39": [2.86, 3.35, 3.25], "O40": [3.73, 10.82, 9.44], "O41": [1.37, 2.34, 8.55], "O42": [0.93, -0.23, 8.57], "O43": [7.2, 9.99, 6.17], "O44": [10.65, 5.83, 5.38], "O45": [9.45, 0.94, 0.59], "O46": [3.59, 8.78, 3.79], "O47": [9.92, 4.56, 2.79], "O48": [2.41, 6.13, 8.23], "O49": [8.32, 7.53, 9.67], "O50": [2.47, 1.77, 6.2], "O51": [6.78, 0.91, 1.2], "O52": [3.73, 3.32, 7.87], "O53": [5.7, 1.97, 9.26], "O54": [10.0, 10.4, 5.1], "O55": [10.48, 0.89, 3.0], "O56": [1.19, 0.58, 0.6], "O57": [5.08, 2.56, 1.94], "O58": [4.05, 6.93, 2.04], "O59": [4.88, 8.51, 9.91], "O60": [4.96, 5.71, 9.15], "O61": [3.18, 9.71, 0.42], "O62": [10.66, 6.79, 7.75], "O63": [10.86, 9.95, 1.33], "O64": [8.8, 7.97, 5.36], "O65": [7.84, 5.43, 1.69], "O66": [6.12, 7.45, 3.95], "O67": [1.23, 4.86, 1.47], "O68": [7.8, 2.2, 10.7], "O69": [1.63, 10.22, 4.55], "O70": [11.0, 8.53, 3.45], "O71": [11.0, 3.1, 4.73], "Si72": [10.66, 0.35, 1.49], "Si73": [2.9, 11.24, 0.87], "Si74": [9.88, 7.08, 6.23], "Si75": [3.12, 10.29, 3.84], "Si76": [0.23, 1.2, 8.3], "Si77": [0.4, 9.18, 4.62], "Si78": [2.58, 10.24, 8.44], "Si79": [9.07, 8.97, 9.78], "Si80": [10.16, 8.69, 2.05], "Si81": [5.18, 10.12, 9.76], "Si82": [7.49, 10.5, 7.68], "Si83": [3.55, 0.56, 6.19], "Si84": [9.39, 2.11, 11.12], "Si85": [8.33, 4.58, 2.99], "Si86": [2.26, 2.92, 7.33], "Si87": [5.08, 2.43, 7.86], "Si88": [4.44, 3.47, 3.1], "Si89": [5.85, 5.13, 10.37], "Zr90": [9.0, 5.82, 9.06], "Zr91": [6.68, 3.81, 5.23], "Zr92": [5.59, 1.87, 11.45], "Zr93": [1.73, 6.25, 6.35], "Zr94": [6.93, 6.95, 5.8], "Zr95": [4.05, 6.89, 4.14], "Zr96": [7.11, 10.05, 0.98], "Zr97": [1.15, 4.36, 3.39], "Zr98": [10.35, 5.33, 0.81], "Zr99": [8.01, 9.9, 4.4], "Zr100": [7.82, 2.53, 8.68], "Zr101": [4.26, 7.27, 8.21], "Zr102": [1.16, 7.15, 9.56], "Zr103": [3.88, 7.88, 0.24], "Zr104": [9.87, 1.35, 4.86], "Zr105": [10.11, 4.05, 6.37], "Zr106": [6.4, 1.32, 3.09], "Zr107": [6.13, 6.57, 1.91], "N108": [10.67, 8.79, 9.89]}}, "gap_in_hse06_ev": 5.34, "gap_in_r2scan_ev": 4.04, "levels": [{"charges": "+1/0", "above_valence_edge_in_hse06_ev": 1.95, "below_conduction_edge_in_hse06_ev": 3.39, "above_valence_edge_in_r2scan_ev": 1.12}, {"charges": "0/−1", "above_valence_edge_in_hse06_ev": 3.03, "below_conduction_edge_in_hse06_ev": 2.31, "above_valence_edge_in_r2scan_ev": 2.17}], "vertical_levels": [{"from_charge": "+1", "to_charge": "0", "above_valence_edge_in_hse06_ev": 3.36, "below_conduction_edge_in_hse06_ev": 1.98}, {"from_charge": "0", "to_charge": "+1", "above_valence_edge_in_hse06_ev": 0.65, "below_conduction_edge_in_hse06_ev": 4.69}, {"from_charge": "0", "to_charge": "−1", "above_valence_edge_in_hse06_ev": 4.42, "below_conduction_edge_in_hse06_ev": 0.92}, {"from_charge": "−1", "to_charge": "0", "above_valence_edge_in_hse06_ev": 1.65, "below_conduction_edge_in_hse06_ev": 3.69}], "u_by_charge_in_hse06_ev": {"0": 1.08}, "states_in_hse06": [{"charge": "+1", "unpaired_electrons": 2, "carriers": "on or beside the defect", "lowest_of_the_charges_tried_at_fermi_levels": "below 1.95 eV", "formation_energy_in_hse06_ev": 3.63, "formation_energy_in_r2scan_ev": 4.37, "correction_included_in_hse06_ev": 0.18, "bonds_of_the_added_N": "Si at 1.78, Zr at 2.23 Å", "atoms_with_most_spin": [{"atom": "N108", "spin": 1.77}], "other_minima": [{"uncorrected_energy_over_this_in_hse06_ev": 0.12, "unpaired_electrons": 0}], "unpaired_electrons_tried_in_either_method": [0, 2], "starts": {"HSE06": 2, "r²SCAN": 12}, "largest_force_ev_per_angstrom": 0.024, "relaxed_positions_of_atoms_that_moved_over_0.15_angstrom": {"O2": [5.75, 5.33, 5.87], "O14": [8.48, 6.33, 7.06], "O24": [8.57, 9.63, 8.37], "O32": [5.83, 7.81, 7.13], "O44": [10.55, 5.81, 5.58], "O49": [8.26, 7.51, 9.85], "Si79": [8.82, 9.0, 9.83], "Zr102": [1.28, 6.99, 9.53], "Zr105": [10.21, 3.92, 6.37]}}, {"charge": "0", "unpaired_electrons": 1, "carriers": "on or beside the defect", "lowest_of_the_charges_tried_at_fermi_levels": "above 1.95 eV and below 3.03 eV", "formation_energy_in_hse06_ev": 5.58, "formation_energy_in_r2scan_ev": 5.49, "bonds_of_the_added_N": "Si at 1.70, Zr at 2.06 Å", "atoms_with_most_spin": [{"atom": "N108", "spin": 0.89}], "unpaired_electrons_tried_in_either_method": [1], "starts": {"HSE06": 2, "r²SCAN": 13}, "largest_force_ev_per_angstrom": 0.021, "relaxed_positions_of_atoms_that_moved_over_0.15_angstrom": {"O14": [8.49, 6.23, 7.0], "O32": [5.83, 7.78, 7.15], "O44": [10.57, 5.81, 5.51]}}, {"charge": "−1", "unpaired_electrons": 0, "lowest_of_the_charges_tried_at_fermi_levels": "above 3.03 eV", "formation_energy_in_hse06_ev": 8.61, "formation_energy_in_r2scan_ev": 7.67, "correction_included_in_hse06_ev": 0.16, "bonds_of_the_added_N": "Si at 1.64, Zr at 1.86 Å", "unpaired_electrons_tried_in_either_method": [0], "starts": {"HSE06": 1, "r²SCAN": 6}, "largest_force_ev_per_angstrom": 0.04}]}